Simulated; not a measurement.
{"formula": "ZnBeTe2", "space_group": "Pmn2_1", "property": "point defect", "of": {"defect": "Zn on Te's site", "site": ["Te", "2a", 0, 0.8625, 0.229]}, "method": {"name": "HSE06 supercell at one k-point, with the atoms held where r²SCAN+rVV10 left them after a search in PBEsol, and corrected for its size", "program": "VASP 6.6.1, with our DFT code for the band gap and the permittivities, and pydefect 0.10.1 for the correction"}, "notes": ["Charges from +2 to −4 were calculated, in a supercell of 48 atoms whose images lie 10.2 Å apart. There, at one mean-value k-point, away from Γ, VASP relaxed 23 defect structures with PBEsol, and then, with r²SCAN+rVV10, the best at each charge that the defect held. A relaxation stops, often at its first step in the second functional, once it is predicted to gain under 4 meV more in the first or 8 meV in the second, and that gain is counted. One that runs out of steps may have up to 50 meV left. The size correction (after Kumagai and Oba) uses a static permittivity of 9.2 to 9.4 by axis. Of two sites it is on the one that is lowest at a charge of −4, by 1.19 eV in PBEsol. Its other charges were started only there, and on another site its levels may differ.", "Only the nearest neighbours are listed, so longer bonds may be left out.", "The remaining notes are on the crystal's structure and ground state.", "The gap in r²SCAN+rVV10 is typically 20 to 30% too narrow, by our tests.", "With spin–orbit coupling a gap in r²SCAN+rVV10 is usually too narrow, so it needn't be nearer the real one than the gap without."], "caution": "Some of these results are doubtful; see the notes after them.", "structure": {"cell": {"a": 4.134, "b": 8.298, "c": 5.859}, "sites": [["Zn", "2a", 0, 0.1342, 0], ["Be", "2a", 0, 0.6169, 0.0014], ["Te", "2a", 0, 0.3887, 0.2672], ["Te", "2a", 0, 0.8625, 0.229]], "relaxed_in": "r²SCAN+rVV10", "starting_structure": "a calculated one from the Alexandria database"}, "values": {"host_band_gap_eV": 2.63, "stable_charges": [2, 1, 0, -1, -2], "transition_levels": [{"charges": "+2/+1", "above_valence_band_eV": 0.49, "below_conduction_band_eV": 2.14}, {"charges": "+1/0", "above_valence_band_eV": 1.03, "below_conduction_band_eV": 1.6}, {"charges": "0/-1", "above_valence_band_eV": 1.45, "below_conduction_band_eV": 1.18}, {"charges": "-1/-2", "above_valence_band_eV": 1.85, "below_conduction_band_eV": 0.78}]}, "ground_state": {"method": "r²SCAN+rVV10", "program": "our DFT code", "energy_above_hull_meV_per_atom": 13, "magnetic_order": "none"}, "notes_on_the_results": {"notes": ["VASP then ran HSE06 on six of the defect's structures and on the perfect cell, with the atoms held. Those are the states that were stable in r²SCAN or might become so, and the hybrid hasn't tested any other charge. The valence-band top is the perfect cell's highest level, moved by r²SCAN's step from its k-point to the true top, and the gap of 2.6 eV is HSE06's by our DFT code. These values leave out spin–orbit coupling, which narrows the ground state's gap by 0.25 eV.", "As the Fermi level rises through the gap, the defect's charge goes from +2 to +1, then 0, then −1, then −2. (+2/+1) lies 0.49 eV above the valence-band top and 2.14 eV below the conduction-band bottom. (+1/0) lies 1.03 eV above the valence-band top and 1.60 eV below the conduction-band bottom. (0/−1) lies 1.45 eV above the valence-band top and 1.18 eV below the conduction-band bottom. (−1/−2) lies 1.85 eV above the valence-band top and 0.78 eV below the conduction-band bottom.", "Counting from the valence-band top, the study from r²SCAN+rVV10's energies, in the same gap, has (+2/+1) at 0.34 eV; (+1/0) at 0.80 eV; (0/−1) at 1.34 eV; (−1/−2) at 1.77 eV.", "At a charge of −2, it has 1 Be at 2.14 Å and 3 Zn at 2.39 to 2.52 Å, where Te had 1 Be at 2.44 Å and 3 Zn at 2.61 Å, and lies 0.6 Å off the site, and one Zn atom has moved 1.3 Å towards the defect's site. At a charge of −1, with one unpaired electron and 69% of the atoms' spin on two Zn and one Be, it has 1 Be at 2.22 Å and 3 Zn at 2.43 to 2.62 Å, where Te had 1 Be at 2.44 Å and 3 Zn at 2.61 Å, and lies 0.4 Å off the site, and one Zn atom has moved 1.3 Å off its site. At a charge of 0, it has 1 Be at 2.26 Å and 3 Zn at 2.52 to 2.66 Å, where Te had 1 Be at 2.44 Å and 3 Zn at 2.61 Å, and lies 0.4 Å off the site, and one Zn atom has moved 1.0 Å off its site. At a charge of +1, with one unpaired electron and 73% of the atoms' spin on one Be and two Zn, it has 1 Be at 2.34 Å and 2 Zn at 2.50 to 3.03 Å, where Te had 1 Be at 2.44 Å and 3 Zn at 2.61 Å (of which 1 Zn is now 3.12 Å away), and lies 0.3 Å off the site. At a charge of +2, it has 1 Be at 2.53 Å and 2 Zn at 2.72 to 2.79 Å, where Te had 1 Be at 2.44 Å and 3 Zn at 2.61 Å (of which 1 Zn is now 3.84 Å away), and lies 0.7 Å off the site.", "HSE06 often makes so wide a gap too narrow, by a few tenths of an eV or, in the widest, by over 2 eV, so levels may lie further from one edge or both than is given, and one just inside the true gap may be missed."], "on_the_method": {"known_error": "This sort of defect wasn't checked systematically, but donors' levels deeper than 0.1 eV were 0.3 eV from measured ones on average, and anion vacancies' 0.5 eV."}}, "run_times": {"this_property": ["Our DFT code, r²SCAN single point, 2 runs (8 atoms): 7 s (48 k-points) and 15 s (210 k-points) on 4 vCPUs (AMD EPYC).", "Our DFT code, r²SCAN single point with band energies, 2 runs (8 atoms, 48 k-points): 13 s (bands at 18 k-points) and 26 s (bands at 87 k-points) on 4 vCPUs (AMD EPYC).", "Our DFT code, HSE06 single point with band energies (8 atoms, 64 k-points, bands at 1 k-point): 46 s on 16 vCPUs (Intel Xeon).", "Our DFT code, r²SCAN single point with band energies (8 atoms, 108 k-points, bands at 4 k-points): 11 s on 4 vCPUs (Intel Xeon).", "Our DFT code, r²SCAN DFPT Γ-point phonons, permittivity and Born charges with their ground state (8 atoms, 80 k-points, 350-point k-mesh for the density and further k-points of its own for the field's response): 74 s on 16 vCPUs (Intel Xeon).", "pydefect, finite-size charge corrections, 37 runs: 1 to 4 s each on 4 vCPUs (AMD EPYC), summing to 95 s.", "Its runs, timed or not, include those on the perfect crystal, and the semilocal search for the defect's structures."]}}